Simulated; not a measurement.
{"formula": "Ca4PbSn", "space_group": "P4/mmm", "property": "Bader charges", "method": {"name": "r²SCAN, with Bader's analysis of the density", "program": "our DFT code", "known_error": "In our tests on over 100 crystals, our DFT code's and VASP's mean charges of an element differed by 0.01 e in the median, and by about 0.3 e at most, in perchlorates, where our DFT code's match a calculation with all the electrons."}, "notes": ["A Bader charge is not an oxidation state: in a salt it's usually smaller, and in an alloy it also counts how the atoms share the space.", "Our own script averages the atoms' charges, and gives any maximum of the density on a bond between two like atoms of a non-metal or metalloid to those atoms.", "The values leave out spin–orbit coupling.", "The remaining notes are on the crystal's structure and ground state.", "The ground state's two gaps alone don't show whether spin–orbit coupling has inverted the bands.", "Without spin–orbit coupling, the gap in r²SCAN of a compound of Pb, Bi or Po can be far wider than the real one, as it is in PbTe and Bi₂Te₃.", "With spin–orbit coupling a gap in r²SCAN is usually too narrow, unless the bands are inverted, so it needn't be nearer the real one than the gap without."], "structure": {"cell": {"a": 5.35, "c": 7.566}, "sites": [["Ca", "4i", 0, 0.5, 0.2509], ["Pb", "1a", 0, 0, 0], ["Sn", "1d", 0.5, 0.5, 0.5]], "relaxed_in": "r²SCAN", "starting_structure": "a calculated one from the Alexandria database"}, "values": {"mean_charges_e": {"Ca": 1.35, "Pb": -2.69, "Sn": -2.71}, "mean_basin_volumes_Å3": {"Ca": 18.1, "Pb": 72.5, "Sn": 71.7}}, "ground_state": {"method": "r²SCAN", "program": "our DFT code", "energy_above_hull_meV_per_atom": 14, "magnetic_order": "none"}, "run_times": {"this_property": ["Our DFT code, r²SCAN single point with Bader charges (6 atoms, 245 k-points): 12 s on 4 vCPUs (Intel Xeon)."]}}